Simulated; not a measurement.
{"formula": "LuTiSi", "space_group": "P4/nmm", "property": "electric field gradients and quadrupole couplings", "method": {"name": "r²SCAN", "program": "dft", "known_error": "In our tests on 74 crystals, none a known magnet or with a U, 83 quadrupole couplings lay typically 10% from the measured ones, but small ones can be far off, and in four salts with nearly degenerate d orbitals Fe's Mössbauer splittings were mostly 1.6 to 3 times too large."}, "notes": ["The gradients are for atoms at rest. Vzz is the tensor's principal value of largest size. A coupling is the size of eQVzz/h, for the isotope's tabulated quadrupole moment Q (Stone, IAEA, INDC(NDS)-0833, 2021).", "Spin–orbit coupling is left out, which can move the gradients at and beside Lu. In our tests it moved some heavy elements' by next to nothing, and Bi's in Bi₂Se₃ by over half.", "The gradients are those of the magnetic state, whose order, uneven filling of the orbitals or slight distortion can give a site a gradient or an asymmetry that the structure's symmetry forbids. Where it makes a site's atoms differ, the largest is given. An NQR line leaves out the hyperfine field of that order, which would split it.", "The remaining notes are on the crystal's structure and ground state.", "r²SCAN can give a metal moments that are too large, or that the real one lacks, and can choose the wrong order."], "caution": "Some of these results are doubtful; see the notes after them.", "structure": {"origin_choice": 2, "cell": {"a": 3.96, "c": 7.437}, "sites": [["Lu", "2c", 0.25, 0.25, 0.3481], ["Ti", "2a", 0.75, 0.25, 0], ["Si", "2c", 0.25, 0.25, 0.753]], "relaxed_in": "r²SCAN", "starting_structure": "a calculated one from the Materials Project"}, "values": {"sites": {"Lu": {"Vzz_1e21_V_per_m2": -9.64, "asymmetry": 0.0, "isotope": "175Lu", "quadrupole_coupling_size_MHz": 814, "highest_NQR_line_MHz": 174}, "Ti": {"Vzz_1e21_V_per_m2": -0.78, "asymmetry": 0.0, "Vzz_axis": "along c", "isotope": "49Ti", "quadrupole_coupling_size_MHz": 4.63, "highest_NQR_line_MHz": 0.993}, "Si": {"Vzz_1e21_V_per_m2": 0.23, "asymmetry": 0.0}}}, "ground_state": {"method": "r²SCAN", "program": "dft", "energy_above_hull_meV_per_atom": 0, "magnetic_order": "ferromagnetic"}, "notes_on_the_results": {"notes": ["At Lu and Si, a coarser mesh of k-points may change the gradient by up to a quarter, or by 0.04 × 10²¹ V/m² where it is small."]}, "run_times": {"this_property": ["r²SCAN single point with electric field gradients, 2 runs (6 atoms, spin-polarised): 34 s (1,536 k-points) and 62 s (3,388 k-points) on 16 vCPUs (AMD EPYC)."]}}